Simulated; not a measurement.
{"formula": "BaAg4Sb3", "space_group": "P4/mmm", "property": "optical response and colour of a metal", "method": {"name": "r²SCAN+rVV10", "program": "dft", "known_error": "In our tests on 21 metals, its reflectance near 633 nm missed the measured one by 4 percentage points in the median, but by 19 to 28 in copper, TiN and AuAl₂, and in an earlier test by 38 in VN."}, "notes": ["The spectrum is that of independent particles, without local fields or spin–orbit coupling. The free electrons' damping isn't calculated, but taken as 0.1 eV. The transitions between bands are smeared by 0.1 eV, and their lifetimes, which would smooth peaks and dips, are left out.", "A reflectance is a flat surface's at normal incidence, and the colour is that of its mirror reflection in daylight. They and ε are means over polarisations. The film is free-standing and has that mean ε, and the sunlight is AM1.5G. The sphere is far smaller than the wavelength, and a value for a range is a mean over photon energy.", "r²SCAN+rVV10 puts the filled d bands of Ag too high, so any transitions from them begin too low, in a true metal by some tenths of an eV.", "The lowest plasmon is taken as the first energy at which ε₁ rises through zero with an ε₂ under 2, or under 5 if that zero is sharp. The strongest peak of energy loss can lie far higher. Over 8 eV ε₁ often grazes zero, so the plasmon can be many eV wide, and another zero could have counted. Its energy hasn't been tested against measurement."], "values": {"unscreened_plasma_energy_of_free_electrons_eV": 3.61, "polarisation_of_plasmon_and_onset": "none, as they are those of the mean ε", "lowest_plasmon_eV": 11.46, "interband_onset_eV": null, "reflectance_percent": {"450 nm": 47, "550 nm": 42, "633 nm": 38, "650 nm": 38}, "permittivity_at_633_nm": {"ε1": 8.0, "ε2": 11}, "interband_ε2": {"0.5 eV": 20, "0.75 eV": 11, "1 eV": 14, "1.25 eV": 12, "1.5 eV": 9.9, "2 eV": 11, "3 eV": 15, "5 eV": 6.2}, "colour_CIELAB": {"L*": 71, "a*": -3, "b*": -5, "C*": 6}, "sunlight_absorbed_by_an_opaque_piece_percent": 54, "daylight_through_a_10_nm_film_percent": 31, "width_of_hyperbolic_range_eV": 0.0, "absorption_of_a_small_sphere_in_water_um2_per_um3": {"400 to 700 nm": 13, "700 to 1350 nm": 8.6}, "mean_interband_ε2_from_800_to_2500_nm": 12}, "structure": {"cell": {"a": 4.828, "c": 8.743}, "sites": [["Ba", "1a", 0, 0, 0], ["Ag", "4i", 0, 0.5, 0.328], ["Sb", "1b", 0, 0, 0.5], ["Sb", "2h", 0.5, 0.5, 0.1624]], "relaxed_in": "r²SCAN+rVV10", "starting_structure": "a calculated one from the Alexandria database"}, "ground_state": {"method": "r²SCAN+rVV10", "program": "dft", "energy_above_hull_meV_per_atom": 51, "magnetic_order": "none"}, "notes_on_the_results": {"notes": ["The mean ε₁ first rises through zero at 1.04 eV, but with an ε₂ of 15 that is too damped to count as a plasmon. The lowest zero that is sharp, or has little loss, is the plasmon at 11.46 eV.", "Up to 8 eV, the mean ε₂ of the transitions between bands has a local peak of 17 at 2.5 eV. It is already over 1 at 0.3 eV, the lowest energy that is looked at, so no onset is given. A clear window, in which it stays under 1 just above the plasmon, is looked for only where the plasmon lies under 5 eV.", "At 633 nm, depending on the polarisation, it reflects 35% across c and 44% along c, a contrast of 8 points by the unrounded values.", "The absorption of a small sphere of it in water has no strong, clear peak between 0.5 and 5 eV, but rises to 80 μm² per μm³ by 5 eV. The sphere's plasmon needs ε₁ near −3.5 and a small ε₂.", "From 2.67 eV to 3.36 eV, ε₁ is negative for one polarisation and positive for another, and that is the widest of several such stretches. But to count as hyperbolic it has to be larger in size than ε₂ in both, and no such range is 0.05 eV wide. Within that stretch it comes nearest at 2.95 eV, where ε is 3.1 + 15i across c and −3.5 + 16i along c."]}, "run_times": {"this_property": ["r²SCAN+rVV10 single point with independent-particle optics (8 atoms, 294 k-points, 147-point k-mesh for the optics, 128 bands, k·p interpolation between the k-points): 58 s on 4 vCPUs (AMD EPYC)."]}}